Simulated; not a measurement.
{"formula": "SrAg2MnV2O8", "space_group": "C2/c", "property": "dielectric response", "method": {"name": "r²SCAN+U (U = 1.7 eV on Mn and 1 eV on V) finite displacements for the vibrations and the Born charges, by forces and Berry phases, and HSE06 perturbation theory for the electronic permittivity, at 0 K, in its magnetic order", "program": "dft", "known_error": "In our tests of this method on magnetic insulators in which HSE06 gave a value, most of them with a U, the electronic permittivity was typically 5% from the measured one (12 crystals, whose mean errors reached 10%), and the static one typically 7% (15, many measured at room temperature, whose mean errors reached 21%)."}, "notes": ["Perturbation theory here doesn't take r²SCAN with spin, so the electronic permittivity is HSE06's, on the same structure.", "The indices and the reflectance, at normal incidence, hold well below the gap and above the vibrations, and the polarisability is by Clausius and Mossotti's relation. A single permittivity is a mean over directions, and the single index and the reflectance follow from the mean electronic permittivity. The principal indices are listed lowest first, and the birefringence is their spread.", "Tensors have x along a and y in the plane of a and b, and a Born tensor is that of the atom at its site's listed position, with a row for each direction of the field. An element's sites are numbered in the structure's order.", "The listed frequencies are harmonic, at Γ and transverse, with each degenerate set given once. Stability away from Γ wasn't calculated.", "The remaining notes are on the crystal's structure and ground state.", "In our tests on oxides, the gap in r²SCAN with a U missed measured ones by 0.5 eV on average, and was about as often too wide as too narrow.", "r²SCAN+U can choose the wrong magnetic order, or give one to a crystal that really has none."], "caution": "The crystal's structure or ground state is in some doubt; see the notes after the results.", "values": {"static_permittivity": 12.8, "electronic_permittivity": 4.21, "ionic_permittivity": 8.59, "refractive_index": 2.05, "principal_refractive_indices": [2.035, 2.037, 2.082], "birefringence": 0.047, "reflectance_below_the_gap": 0.119, "electronic_polarisability_Å3_per_formula_unit": 23.3, "static_permittivity_tensor": [[15.5, 0, 0.25], [0, 13.0, 0], [0.25, 0, 9.83]], "electronic_permittivity_tensor": [[4.14, 0, 0.01], [0, 4.15, 0], [0.01, 0, 4.33]], "born_charges_e": [{"site": "Ag", "mean": 1.29, "tensor": [[1.23, 0.13, -0.02], [-0.02, 1.3, 0.1], [0.03, 0.16, 1.35]]}, {"site": "Sr", "mean": 2.73, "tensor": [[2.81, 0, -0.1], [0, 2.92, 0], [0.13, 0, 2.45]]}, {"site": "Mn", "mean": 2.89, "tensor": [[3.03, -0.13, 0.08], [0.2, 2.99, 0.41], [-0.02, -0.22, 2.64]]}, {"site": "V", "mean": 3.86, "tensor": [[3.8, 0.15, 0.02], [0.03, 3.82, 0.13], [-0.17, -0.01, 3.94]]}, {"site": "O1", "mean": -2.08, "tensor": [[-2.17, -1.21, 0.16], [-1.08, -2.86, 0.16], [0.23, 0.17, -1.22]]}, {"site": "O2", "mean": -1.99, "tensor": [[-1.49, -0.62, 0.45], [-0.62, -2.53, 0.9], [0.48, 0.98, -1.95]]}, {"site": "O3", "mean": -2.04, "tensor": [[-3.35, 0.3, -0.56], [0.42, -1.42, 0.09], [-0.51, -0.12, -1.36]]}, {"site": "O4", "mean": -1.85, "tensor": [[-0.94, -0.11, -0.02], [-0.13, -1.28, -0.7], [-0.11, -0.85, -3.31]]}], "infrared_active_frequencies_cm-1": [44, 49, 63, 69, 70, 87, 95, 97, 112, 120, 127, 133, 149, 157, 173, 178, 182, 189, 208, 209, 217, 241, 256, 264, 308, 313, 333, 342, 372, 381, 385, 387, 402, 407, 754, 760, 762, 766, 808, 826, 857, 857], "permittivity_that_each_adds": [0.0, 0.37, 0.08, 1.47, 0.63, 0.07, 0.36, 0.07, 0.03, 0.02, 0.05, 0.12, 0.02, 0.19, 0.55, 0.01, 0.8, 1.22, 0.0, 0.43, 0.3, 0.14, 0.16, 0.01, 0.0, 0.03, 0.01, 0.03, 0.0, 0.01, 0.19, 0.04, 0.01, 0.03, 0.17, 0.34, 0.15, 0.24, 0.14, 0.0, 0.0, 0.12], "other_optical_frequencies_cm-1": [42, 46, 51, 58, 61, 67, 76, 79, 99, 112, 120, 135, 140, 151, 158, 170, 175, 188, 223, 242, 249, 325, 327, 343, 350, 352, 353, 364, 384, 385, 397, 744, 746, 751, 751, 825, 825, 851, 912], "highest_polar_longitudinal_frequency_cm-1": 923}, "structure": {"cell": {"a": 9.764, "b": 5.605, "c": 13.789, "beta": 90.55}, "sites": [["Ag", "8f", 0.1623, 0.4484, 0.0959], ["Sr", "4e", 0, 0.9169, 0.25], ["Mn", "4a", 0, 0, 0], ["V", "8f", 0.1735, 0.4607, 0.3696], ["O", "8f", 0.0724, 0.2088, 0.3812], ["O", "8f", 0.112, 0.308, 0.9401], ["O", "8f", 0.1589, 0.097, 0.5977], ["O", "8f", 0.1677, 0.4408, 0.7536]], "relaxed_in": "r²SCAN+U (U = 1.7 eV on Mn and 1 eV on V)", "starting_structure": "a measured one from the Crystallography Open Database"}, "ground_state": {"method": "r²SCAN+U", "program": "dft", "energy_above_hull_meV_per_atom": 23, "magnetic_order": "ferromagnetic", "kind_of_order_is_decided_in_this_method": false}, "notes_on_the_results": {"notes": ["Of the 8.59 that the ions add to the mean permittivity, 1.47 comes from the vibration at 69 cm⁻¹ (kinetic energy 54% Ag, 21% O and 10% V), 1.22 from that at 189 cm⁻¹ (40% Mn, 39% O, 11% Sr and 10% V) and 0.80 from that at 182 cm⁻¹ (63% Mn and 24% O). The lowest vibration that adds 0.1 or more is at 49 cm⁻¹ (71% Ag and 11% O), and adds 0.37. The polar vibrations' mean frequency, weighted by what each adds and taken over inverse squares, is 104 cm⁻¹.", "The lowest optical vibration's kinetic energy is 84% Ag, and the highest one's 74% O and 26% V.", "The structure's symmetry forbids piezoelectricity.", "A comparison in PBEsol, with a U of 3.9 eV on Mn and 2.4 eV on V, on the crystal relaxed again, gave no result. One of its runs stopped before its end. That relaxation, and any run in PBEsol with phonons or Berry phases, count in this record's times, but not in its values.", "The remaining notes are on the crystal's structure and ground state.", "The magnetic order is undecided, since the lowest states are too close to rank with confidence."]}, "run_times": {"this_property": ["r²SCAN+U finite-difference Γ-point phonons with their ground state (28 atoms, 50 k-points, spin-polarised): 41 min on 16 vCPUs (AMD EPYC).", "r²SCAN+U single point with Berry-phase polarisation, 43 runs (28 atoms, 75 k-points, spin-polarised): 4.0 to 8.3 min each on 16 vCPUs (AMD EPYC), summing to 3.5 h.", "HSE06 single point (28 atoms, 16 k-points, spin-polarised): 61 s on 16 vCPUs (AMD EPYC).", "HSE06 DFPT permittivity and Born charges with their ground state (28 atoms, 16 k-points, spin-polarised): 18 min on 32 vCPUs (AMD EPYC).", "PBEsol+U single point (28 atoms, 30 k-points, spin-polarised): 3 s on one H100 GPU.", "PBEsol+U single point (28 atoms, 120 k-points, spin-polarised): 61 s on 4 vCPUs (AMD EPYC).", "PBEsol+U relaxation (28 atoms, 30 k-points, spin-polarised, 9 steps): 90 s on 4 vCPUs (Intel Xeon 6975P-C).", "PBEsol+U single point with band energies (28 atoms, 120 k-points, bands at 43 k-points, spin-polarised): 95 s on 4 vCPUs (Intel Xeon 6975P-C).", "PBEsol+U single point with band energies (28 atoms, 120 k-points, bands at 26 k-points, spin-polarised): 28 s on 16 vCPUs (Intel Xeon).", "PBEsol+U DFPT Γ-point phonons, permittivity and Born charges with their ground state, unfinished (28 atoms, 50 k-points, spin-polarised): 82 min on 16 vCPUs (AMD EPYC).", "Together these used 100 vCPU-hours and 3 s of an H100."]}}